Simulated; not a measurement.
{"formula": "Li2PbGeBr6", "space_group": "R3", "property": "refractive index and optical absorption", "method": {"name": "r²SCAN with spin–orbit coupling, by independent particles, with the shift that would give HSE06's gap without the coupling, and without excitons, local fields or phonons", "program": "dft", "known_error": "In our tests it missed 15 measured gaps of compounds of Tl, Pb or Bi by 0.4 eV on average, mostly too low, and eight refractive indices were 4% too high."}, "notes": ["Each transition is smeared by 0.1 eV, which limits how well an onset is placed.", "If this is a halide perovskite, its gap with the coupling is far too narrow: in our tests by 0.5 eV with germanium, and in static cubic cells by 1.1 to 2.1 with tin and 1.5 with lead.", "The remaining notes are on the crystal's structure and ground state.", "Without spin–orbit coupling, the gap in r²SCAN+rVV10 of a halide of Tl or Pb is typically about 10% too narrow.", "With spin–orbit coupling a gap in r²SCAN+rVV10 is usually too narrow, so it needn't be nearer the real one than the gap without."], "structure": {"cell": {"a": 7.114, "c": 19.051}, "sites": [["Li", "3a", 0, 0, 0], ["Li", "3a", 0, 0, 0.4831], ["Pb", "3a", 0, 0, 0.1874], ["Ge", "3a", 0, 0, 0.6731], ["Br", "9b", 0.0067, 0.3726, 0.7519], ["Br", "9b", 0.0113, 0.6078, 0.2549]], "relaxed_in": "r²SCAN+rVV10", "starting_structure": "a calculated one from the Alexandria database"}, "values": {"refractive_index_at_long_wavelengths": 2.17, "electronic_permittivity": 4.69, "refractive_index_at_589_nm": 2.29, "refractive_index_at_589_nm_by_polarisation": {"across c": 2.3, "along c": 2.27}, "birefringence_at_long_wavelengths": 0.022, "birefringence_at_589_nm": 0.029, "abbe_number": 11, "onset_of_direct_absorption_at_1_per_μm_eV": 3.12, "onset_above_band_gap_eV": 0.03, "onset_of_direct_absorption_at_10_per_μm_eV": 3.49, "direct_absorption_at_589_nm_per_μm": 0, "efficiency_of_an_ideal_solar_cell_0.5_μm_thick_by_direct_absorption_percent": 3.1}, "ground_state": {"method": "r²SCAN+rVV10", "program": "dft", "energy_above_hull_meV_per_atom": 30, "magnetic_order": "none"}, "notes_on_the_results": {"notes": ["Every transition is moved up by 0.46 eV, which without the coupling would make the least direct gap 3.79 eV, as in HSE06. The coupling narrows r²SCAN's least direct gap by 0.68 eV, to 2.66 eV, which the shift makes 3.12 eV. It narrows r²SCAN's band gap by 0.58 eV, and the same change turns the 3.67 eV in HSE06 into 3.09 eV.", "The polarisations' onsets lie close together: their spread, from where one reaches 1 per μm to where all do, is 0.05 eV.", "Up to 10 eV, the mean ε₂, smoothed by 0.1 eV, has peaks of 6.8 at 4.9 eV and 6.1 at 6.0 eV.", "Sunlight (AM1.5G) offers 1.4 mA/cm² above the band gap of 3.09 eV, of which a film 500 nm thick on a mirror, with no reflection at its front, absorbs 1.2. With only the radiative loss of a perfect absorber with that gap, a film's efficiency would be 3.1%.", "Without the coupling, by the same functional and shift, absorption would reach 1 per μm at 3.79 eV, which is 0.12 eV above its band gap of 3.67 eV; the index at 589 nm would be 2.24; the Abbe number would be 14.5; a film's efficiency would be 0.3%."]}, "run_times": {"this_property": ["r²SCAN single point, 2 runs (10 atoms): 8 s (50 k-points) and 21 s (162 k-points) on 4 vCPUs (Intel Xeon).", "r²SCAN single point with band energies, 3 runs (10 atoms, 50 k-points): from 13 s (bands at 15 k-points) to 21 s (bands at 32 k-points) on 4 vCPUs (Intel Xeon), summing to 53 s.", "HSE06 single point with band energies (10 atoms, 25 k-points, bands at 5 k-points): 21 s on 16 vCPUs (Intel Xeon).", "r²SCAN+SOC single point with band energies (10 atoms, 50 k-points, with a search for the band edges over many further k-points): 15 s on 16 vCPUs (Intel Xeon).", "r²SCAN+SOC single point with independent-particle optics (10 atoms, 98 k-points, 2,646-point k-mesh for the optics, 176 bands): 12 min on 16 vCPUs (Intel Xeon).", "r²SCAN single point with independent-particle optics (10 atoms, 98 k-points, 2,646-point k-mesh for the optics, 88 bands): 72 s on 16 vCPUs (AMD EPYC).", "r²SCAN single point with independent-particle optics (10 atoms, 4×4×4 k-mesh, 88 bands, k·p interpolation between the k-points): 54 s on 4 vCPUs (Intel Xeon).", "Together these used 3.9 vCPU-hours."]}}